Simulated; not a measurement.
{"material": "Sc₅Pb₃ on AlN(000-1)", "family": "contacts to nitride semiconductors", "design": {"semiconductor": "AlN", "face": "(000-1)", "contact": "Sc5Pb3"}, "name": "Sc₅Pb₃ on AlN(000-1)", "semiconductor": "AlN", "semiconductor_face": "(000-1)", "contact": "Sc5Pb3", "contact_structure": "relaxed from COD 2310215", "contact_space_group": "P6_3/mcm", "spin": "none, so any magnetic order is left out", "terminating_element": null, "segregated_element": null, "method": "Periodic cells of alternating semiconductor and contact, each with two interfaces and its own orientation of the contact, which takes the strain. The learned potential PET-MAD chose each cell's endings and arrangement. Our DFT code then relaxed all but the semiconductor's middle in r²SCAN (PAW, 480 eV). A barrier joins r²SCAN's Fermi level to the bulk's HSE06 band edges through the electrostatic potential in that middle, with spin–orbit coupling in the valence edge. It is the named face's, and the interface energy is the mean of that face's and the opposite one's. The interface energy is against the bulk semiconductor and the strained contact, whose strain energy is the learned potential's, at the chemical potentials given, which are in the middle of any range that is left free, and against the pure element for any added atoms. That with no reservoir has each cell at the potentials that favour it least, of those that the two crystals allow. A relaxation has settled once its forces are under 0.12 eV/Å and the next step promises under 0.03 eV, or once they are under 0.35 eV/Å and two steps have gained under 0.03 eV.", "check_against_measurements": {"summary": "This method failed its comparison with measurements on such contacts. Against published electron barriers of 13 contacts on GaN and AlN, it was 1.16 eV off (root mean square), though studies of n-type and p-type layers differ by more than that among themselves. Within one study, the difference between two contacts was 1.00 eV off, which is worse than the 0.42 eV of predicting none. AlGaN₂, BN, most compounds and interface energies are unchecked. That comparison came before the search was made to favour stoichiometric faces, and a rerun of most of its cases was still worse than predicting none. The calculated gaps of GaN and AlN are 3.15 and 5.61 eV, against a measured 3.43 (Liu et al., MRS Proceedings) and 6.02 (Physical Review B 82, 075208, 2010). So these values are this method's, and aren't known to be a real contact's.", "properties": {}}, "notes": ["on this polar face the barrier is rough, as the potential's slope in the semiconductor's middle is followed in a straight line to the face", "every interface is clean and at 0 K; the search lets the outer 3 to 4 Å of each crystal mix, which for a reactive metal can take up most or all of the contact, as that may be only 11 Å thick", "the search is short and can miss the lowest arrangement, and the barriers have no image lowering or band bending", "the k-mesh is shifted to leave out the zone's centre, so states at a band's very edge aren't sampled; a negative barrier means that the Fermi level lies in the band, and its size is rough", "VASP supplied the band edges' small steps from the k-mesh to the true extrema, and the spin–orbit shift", "in choosing the cells, any more or less N than a stoichiometric face has was priced at whichever end of the semiconductor's range of chemical potentials favours it least", "the search could add or remove outer atoms, so the element that meets the contact needn't be the one that usually ends this face"], "caution": "Some of these results are doubtful; see the notes after them.", "electron_barrier_eV": 1.8, "hole_barrier_eV": 3.81, "hse06_band_gap_eV": 5.61, "interface_energy_J_per_m2": 0.74, "interface_energy_with_no_reservoir_J_per_m2": 1.41, "values_are": "means over the cells", "cells_without_a_result": 0, "barrier_standard_error_eV": 0.27, "barrier_standard_error_is": "from the 0.27 eV by which such a contact's cells usually scatter", "chemical_potentials_against_the_elements_eV": {"Al": -1.63, "N": -1.63, "Sc": -0.5, "Pb": -0.83}, "cells": [{"contact_face": "(0001)", "contact_strains_percent": [-3.4, -3.4], "area_angstrom2": 58.5, "formula": "Al61N64Pb12Sc20", "electron_barrier_eV": 1.8, "hole_barrier_eV": 3.81, "interface_energy_J_per_m2": 0.74, "rough_electron_barrier_at_the_opposite_face_eV": 2.36, "k_mesh": [4, 4, 1], "largest_force_eV_per_angstrom": 0.095, "relaxation_settled": true, "thickest_mixed_layer_angstrom": 1.7, "contact_atoms": 32, "contact_atoms_over_3.6_angstrom_from_the_semiconductors": 17, "structure_from_the_learned_potential": {"lattice_angstrom": [[6.212, 5.38, 0.0], [-7.765, 2.69, 0.0], [1.029, 0.56, 35.873]], "species": ["Pb", "Pb", "Sc", "Pb", "Sc", "Sc", "Sc", "Pb", "Sc", "Pb", "Sc", "Pb", "N", "Sc", "Sc", "Al", "Al", "Al", "Al", "Al", "N", "N", "N", "N", "N", "N", "N", "Al", "Al", "Al", "Al", "Al", "Al", "Al", "N", "N", "N", "N", "N", "N", "N", "Al", "Al", "Al", "Al", "Al", "Al", "Al", "N", "N", "N", "N", "N", "N", "N", "Al", "Al", "Al", "Al", "Al", "Al", "Al", "N", "N", "N", "N", "N", "N", "N", "Al", "Al", "Al", "Al", "Al", "Al", "Al", "N", "N", "N", "N", "N", "N", "N", "Al", "Al", "Al", "Al", "Al", "Al", "Al", "N", "N", "N", "N", "N", "N", "N", "Al", "Al", "Al", "Al", "Al", "Al", "Al", "N", "N", "N", "N", "N", "N", "N", "Al", "Al", "Al", "Al", "Al", "Al", "Al", "N", "N", "N", "N", "N", "N", "N", "Al", "Al", "Al", "Al", "Al", "Al", "Al", "N", "N", "N", "N", "N", "N", "N", "Sc", "Sc", "Sc", "Sc", "Pb", "Pb", "Pb", "Sc", "Sc", "Sc", "Pb", "Pb", "Pb", "Sc", "Sc", "Sc", "Sc", "Sc"], "cartesian_positions_angstrom": [[-1.956, 3.239, -15.792], [-5.967, 1.59, -15.747], [0.13, 1.248, -16.141], [2.406, 3.208, -15.72], [-2.5, 6.136, -15.652], [-3.193, 0.642, -15.639], [0.362, 3.738, -13.591], [-0.752, 0.61, -13.471], [-5.348, 3.802, -13.495], [-2.178, 4.943, -12.82], [3.343, 4.015, -12.667], [1.807, 6.494, -12.609], [1.746, 2.72, -12.336], [-1.612, 2.718, -10.632], [-1.575, 7.992, -10.555], [1.603, 2.694, -10.43], [-3.074, 5.355, -10.159], [0.039, 5.374, -10.189], [-4.67, 2.65, -10.128], [3.043, 5.47, -10.101], [0.084, 3.58, -9.765], [3.128, 3.626, -9.778], [-6.174, 3.634, -9.74], [-1.584, 0.896, -9.664], [-1.517, 6.179, -9.596], [-3.174, 3.593, -9.621], [1.502, 6.285, -9.491], [0.001, 3.572, -7.802], [-6.218, 3.6, -7.786], [-1.535, 0.906, -7.763], [3.101, 3.588, -7.759], [-1.541, 6.275, -7.708], [-3.103, 3.576, -7.719], [1.534, 6.275, -7.621], [1.554, 2.695, -7.213], [-1.541, 2.69, -7.184], [-7.752, 2.698, -7.185], [-3.117, 5.384, -7.191], [3.122, 5.372, -7.181], [-0.012, 5.344, -7.148], [-4.674, 2.708, -7.158], [-4.664, 2.702, -5.249], [-3.11, 5.382, -5.264], [-1.545, 2.688, -5.266], [-0.008, 5.362, -5.245], [0.006, 0.006, -5.265], [1.551, 2.69, -5.278], [3.118, 5.375, -5.257], [-6.215, 3.593, -4.687], [3.103, 3.584, -4.694], [-3.101, 3.588, -4.695], [-1.557, 6.278, -4.695], [-1.549, 0.896, -4.691], [0.003, 3.575, -4.683], [1.553, 6.274, -4.704], [-6.212, 3.586, -2.781], [3.106, 3.586, -2.781], [-3.106, 3.586, -2.781], [-1.553, 6.276, -2.781], [-1.553, 0.897, -2.781], [0.0, 3.586, -2.781], [1.553, 6.276, -2.781], [-4.659, 2.69, -2.193], [-3.106, 5.38, -2.193], [-1.553, 2.69, -2.193], [0.0, 5.38, -2.193], [0.0, 0.0, -2.193], [1.553, 2.69, -2.193], [3.106, 5.38, -2.193], [-4.659, 2.69, -0.294], [-3.106, 5.38, -0.294], [-1.553, 2.69, -0.294], [0.0, 5.38, -0.294], [0.0, 0.0, -0.294], [1.553, 2.69, -0.294], [3.106, 5.38, -0.294], [-6.212, 3.586, 0.294], [3.106, 3.586, 0.294], [-3.106, 3.586, 0.294], [-1.553, 6.276, 0.294], [-1.553, 0.897, 0.294], [0.0, 3.586, 0.294], [1.553, 6.276, 0.294], [-6.212, 3.586, 2.193], [3.106, 3.586, 2.193], [-3.106, 3.586, 2.193], [-1.553, 6.276, 2.193], [-1.553, 0.897, 2.193], [0.0, 3.586, 2.193], [1.553, 6.276, 2.193], [-4.659, 2.69, 2.781], [-3.106, 5.38, 2.781], [-1.553, 2.69, 2.781], [0.0, 5.38, 2.781], [0.0, 0.0, 2.781], [1.553, 2.69, 2.781], [3.106, 5.38, 2.781], [-4.657, 2.689, 4.666], [-3.102, 5.378, 4.663], [-1.554, 2.69, 4.668], [-0.004, 5.386, 4.667], [-0.003, 0.002, 4.667], [1.552, 2.685, 4.672], [3.116, 5.379, 4.666], [-6.214, 3.572, 5.287], [3.113, 3.582, 5.271], [-3.107, 3.589, 5.292], [-1.562, 6.283, 5.297], [-1.548, 0.902, 5.304], [-0.007, 3.592, 5.271], [1.56, 6.272, 5.271], [1.569, 6.263, 7.136], [3.116, 3.572, 7.138], [-0.015, 3.603, 7.141], [-6.22, 3.557, 7.165], [-3.106, 3.586, 7.172], [-1.571, 6.305, 7.179], [-1.536, 0.91, 7.193], [1.546, 2.683, 7.697], [-0.005, 5.41, 7.75], [3.121, 5.356, 7.772], [-4.647, 2.659, 7.786], [-1.556, 2.717, 7.816], [-3.11, 5.373, 7.837], [-0.004, 0.009, 7.866], [1.503, 2.652, 9.526], [-0.036, 5.437, 9.596], [3.178, 5.328, 9.624], [-4.667, 2.583, 9.644], [-1.51, 2.769, 9.701], [-3.102, 5.385, 9.714], [0.001, 0.06, 9.805], [0.071, 3.672, 10.229], [-6.135, 3.616, 10.274], [-1.605, 0.976, 10.331], [3.012, 3.507, 10.35], [1.62, 6.167, 10.35], [-1.56, 6.288, 10.373], [-3.18, 3.549, 10.453], [1.416, 4.482, 11.708], [-4.784, 4.364, 11.764], [-2.72, 1.674, 12.034], [-1.48, 6.012, 12.492], [-0.793, 3.345, 13.667], [3.789, 4.213, 13.69], [-5.372, 2.163, 13.69], [-0.186, 0.665, 14.552], [-3.439, 4.116, 15.08], [1.278, 4.971, 15.128], [-3.395, 1.606, 16.858], [2.181, 2.665, 16.831], [-1.251, 5.378, 16.833], [-6.232, 2.569, 17.089], [-0.676, 2.443, 17.084], [4.469, 4.671, 17.143], [1.249, 5.045, 18.55], [-3.394, 4.114, 18.556]]}, "structure_relaxed_in_r2scan": {"lattice_angstrom": [[6.212, 5.38, 0.0], [-7.765, 2.69, 0.0], [1.027, 0.472, 35.806]], "species": ["Pb", "Pb", "Sc", "Pb", "Sc", "Sc", "Sc", "Pb", "Sc", "Pb", "Sc", "Pb", "N", "Sc", "Sc", "Al", "Al", "Al", "Al", "Al", "N", "N", "N", "N", "N", "N", "N", "Al", "Al", "Al", "Al", "Al", "Al", "Al", "N", "N", "N", "N", "N", "N", "N", "Al", "Al", "Al", "Al", "Al", "Al", "Al", "N", "N", "N", "N", "N", "N", "N", "Al", "Al", "Al", "Al", "Al", "Al", "Al", "N", "N", "N", "N", "N", "N", "N", "Al", "Al", "Al", "Al", "Al", "Al", "Al", "N", "N", "N", "N", "N", "N", "N", "Al", "Al", "Al", "Al", "Al", "Al", "Al", "N", "N", "N", "N", "N", "N", "N", "Al", "Al", "Al", "Al", "Al", "Al", "Al", "N", "N", "N", "N", "N", "N", "N", "Al", "Al", "Al", "Al", "Al", "Al", "Al", "N", "N", "N", "N", "N", "N", "N", "Al", "Al", "Al", "Al", "Al", "Al", "Al", "N", "N", "N", "N", "N", "N", "N", "Sc", "Sc", "Sc", "Sc", "Pb", "Pb", "Pb", "Sc", "Sc", "Sc", "Pb", "Pb", "Pb", "Sc", "Sc", "Sc", "Sc", "Sc"], "cartesian_positions_angstrom": [[-1.956, 3.305, -15.838], [-5.971, 1.647, -15.766], [0.132, 1.304, -16.12], [2.398, 3.266, -15.723], [-2.496, 6.184, -15.603], [-3.206, 0.704, -15.641], [0.349, 3.705, -13.542], [-0.818, 0.746, -13.474], [-5.335, 3.871, -13.527], [-2.217, 4.942, -12.834], [3.341, 4.054, -12.716], [1.719, 6.485, -12.585], [1.776, 2.737, -12.32], [-1.63, 2.698, -10.656], [-1.58, 7.973, -10.59], [1.603, 2.696, -10.433], [-3.084, 5.362, -10.199], [0.049, 5.378, -10.24], [-4.677, 2.643, -10.148], [3.032, 5.467, -10.134], [0.071, 3.58, -9.77], [3.119, 3.622, -9.742], [-6.179, 3.629, -9.736], [-1.584, 0.875, -9.662], [-1.516, 6.173, -9.607], [-3.183, 3.597, -9.629], [1.502, 6.283, -9.479], [-0.003, 3.575, -7.837], [-6.22, 3.599, -7.813], [-1.537, 0.9, -7.784], [3.103, 3.589, -7.785], [-1.54, 6.272, -7.737], [-3.105, 3.577, -7.747], [1.535, 6.273, -7.635], [1.55, 2.696, -7.206], [-1.543, 2.689, -7.183], [-7.752, 2.694, -7.178], [-3.116, 5.384, -7.18], [3.122, 5.372, -7.162], [-0.014, 5.344, -7.139], [-4.674, 2.71, -7.15], [-4.665, 2.703, -5.26], [-3.111, 5.382, -5.276], [-1.546, 2.689, -5.281], [-0.01, 5.361, -5.256], [0.006, 0.004, -5.278], [1.55, 2.691, -5.293], [3.116, 5.374, -5.265], [-6.215, 3.594, -4.674], [3.101, 3.583, -4.68], [-3.101, 3.588, -4.682], [-1.557, 6.278, -4.68], [-1.549, 0.897, -4.68], [0.002, 3.575, -4.671], [1.552, 6.276, -4.686], [-6.212, 3.586, -2.781], [3.106, 3.586, -2.781], [-3.106, 3.586, -2.781], [-1.553, 6.276, -2.781], [-1.553, 0.897, -2.781], [0.0, 3.586, -2.781], [1.553, 6.276, -2.781], [-4.659, 2.69, -2.193], [-3.106, 5.38, -2.193], [-1.553, 2.69, -2.193], [0.0, 5.38, -2.193], [0.0, 0.0, -2.193], [1.553, 2.69, -2.193], [3.106, 5.38, -2.193], [-4.659, 2.69, -0.294], [-3.106, 5.38, -0.294], [-1.553, 2.69, -0.294], [0.0, 5.38, -0.294], [0.0, 0.0, -0.294], [1.553, 2.69, -0.294], [3.106, 5.38, -0.294], [-6.212, 3.586, 0.294], [3.106, 3.586, 0.294], [-3.106, 3.586, 0.294], [-1.553, 6.276, 0.294], [-1.553, 0.897, 0.294], [0.0, 3.586, 0.294], [1.553, 6.276, 0.294], [-6.212, 3.586, 2.193], [3.106, 3.586, 2.193], [-3.106, 3.586, 2.193], [-1.553, 6.276, 2.193], [-1.553, 0.897, 2.193], [0.0, 3.586, 2.193], [1.553, 6.276, 2.193], [-4.659, 2.69, 2.781], [-3.106, 5.38, 2.781], [-1.553, 2.69, 2.781], [0.0, 5.38, 2.781], [0.0, 0.0, 2.781], [1.553, 2.69, 2.781], [3.106, 5.38, 2.781], [-4.658, 2.688, 4.677], [-3.103, 5.378, 4.674], [-1.555, 2.69, 4.68], [-0.004, 5.386, 4.68], [-0.004, 0.003, 4.678], [1.55, 2.685, 4.687], [3.116, 5.379, 4.68], [-6.213, 3.572, 5.272], [3.113, 3.582, 5.257], [-3.108, 3.589, 5.276], [-1.562, 6.285, 5.279], [-1.548, 0.903, 5.288], [-0.008, 3.593, 5.26], [1.56, 6.273, 5.257], [1.57, 6.265, 7.146], [3.117, 3.573, 7.146], [-0.015, 3.603, 7.154], [-6.219, 3.555, 7.176], [-3.106, 3.587, 7.176], [-1.571, 6.306, 7.183], [-1.537, 0.911, 7.202], [1.547, 2.682, 7.665], [-0.006, 5.411, 7.721], [3.12, 5.358, 7.739], [-4.646, 2.664, 7.759], [-1.558, 2.716, 7.787], [-3.108, 5.373, 7.8], [-0.006, 0.009, 7.833], [1.512, 2.658, 9.517], [-0.028, 5.438, 9.592], [3.16, 5.324, 9.62], [-4.664, 2.593, 9.649], [-1.518, 2.769, 9.703], [-3.107, 5.383, 9.706], [-0.003, 0.062, 9.82], [0.071, 3.664, 10.17], [-6.138, 3.62, 10.237], [-1.612, 0.97, 10.292], [3.019, 3.515, 10.272], [1.611, 6.177, 10.288], [-1.56, 6.286, 10.331], [-3.17, 3.558, 10.395], [1.386, 4.469, 11.739], [-4.798, 4.38, 11.792], [-2.734, 1.638, 12.037], [-1.492, 6.014, 12.46], [-0.816, 3.33, 13.633], [3.754, 4.19, 13.644], [-5.368, 2.148, 13.646], [-0.186, 0.646, 14.487], [-3.424, 4.113, 15.065], [1.256, 4.957, 15.114], [-3.407, 1.59, 16.82], [2.186, 2.647, 16.777], [-1.242, 5.326, 16.842], [-6.244, 2.55, 17.031], [-0.668, 2.398, 17.025], [4.486, 4.661, 17.094], [1.266, 5.022, 18.485], [-3.408, 4.088, 18.484]]}}], "notes_on_the_results": {"notes": ["in its cell the two crystals have mixed, so the interface isn't abrupt: the barrier there is that of the mixed layer found, and not of the contact's own crystal and face, and the interface energy includes the heat of that reaction, as far as this thin cell and short search let it go", "the search could add or remove atoms at the chemical potentials given, as if from a reservoir, and the interface energy includes what that gained; had the two crystals been their only source, with pure elements left over, the same cells would give 1.41 J/m², or less if those elements reacted in turn"]}, "run_times": ["structure search with the learned potential PET-MAD (157 atoms): 1,021 s on 16 vCPUs (AMD EPYC).", "r²SCAN relaxation in our DFT code (157 atoms): 179 s on 16 vCPUs (Intel Xeon).", "r²SCAN single point in our DFT code (157 atoms): 490 s on 16 vCPUs (Intel Xeon)."]}